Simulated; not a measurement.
{"formula": "K3Co(NO2)6", "space_group": "Fm-3", "property": "band gap", "method": {"name": "HSE06, without phonons or spin–orbit coupling, but for the values that name the coupling", "program": "dft", "known_error": "In our tests on eight compounds of Cr, Fe, Co or Ni without moments, HSE06's gap was always wider than the measured one, by 0.5 to 2.3 eV, about as much as it lay above plain r²SCAN's."}, "notes": ["If this gap lies between the filled and the empty d levels of Co, HSE06 may overstate it, since in pyrite it sets such levels over 1 eV farther apart than GW does (Zhang and Jiang, 2021, Front. Chem. 9, 747972).", "Coordinates of k are in the reciprocal axes of the conventional cell."], "values": {"band_gap_eV": 4.55, "gap_type": "direct", "valence_top_at": "X", "conduction_bottom_at": "X", "least_direct_gap_eV": 4.55, "band_gap_with_spin_orbit_eV": 4.55}, "structure": {"cell": {"a": 10.446}, "sites": [["K", "4a", 0, 0, 0], ["K", "8c", 0.25, 0.25, 0.25], ["Co", "4b", 0.5, 0.5, 0.5], ["N", "24e", 0.3139, 0, 0], ["O", "48h", 0, 0.1024, 0.2547]], "relaxed_in": "r²SCAN+U (U = 2.3 eV on Co)", "starting_structure": "a calculated one from the Materials Project"}, "ground_state": {"method": "r²SCAN+U", "program": "dft", "energy_above_hull_meV_per_atom": 97, "band_gap_eV": 3.16, "magnetic_order": "none"}, "notes_on_the_results": {"notes": ["The conduction bands are as low at a point near k = (0.8, 0, 0), to within 0.01 eV.", "Spin–orbit coupling doesn't change the gap in r²SCAN on this structure, and so is taken not to change HSE06's."]}, "run_times": {"this_property": ["HSE06 single point with band energies (22 atoms, 16 k-points, bands at 2 k-points): 13 s on 16 vCPUs (AMD EPYC).", "r²SCAN single point, 2 runs (22 atoms): 6 s (3×3×3 k-mesh) and 9 s (5×5×5 k-mesh) on 4 vCPUs (AMD EPYC).", "r²SCAN single point with band energies, 2 runs (22 atoms, 3×3×3 k-mesh): 6 s (bands at 4 k-points) and 9 s (bands at 19 k-points) on 4 vCPUs (AMD EPYC).", "r²SCAN+SOC single point with band energies (22 atoms, 3×3×3 k-mesh, with a search for the band edges over many further k-points): 8 s on 16 vCPUs (AMD EPYC).", "Together these used 7.6 vCPU-minutes.", "Of these, the runs added for a hybrid functional (methods run: HSE06) used 3.5 vCPU-minutes.", "Of these, the runs added for a study of the band edges with spin–orbit coupling (methods run: r²SCAN, r²SCAN+SOC) used 4.1 vCPU-minutes.", "A calculation may also rest on runs that weren't added for it."]}}